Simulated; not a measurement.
{"material": "amorphous Ga₂₉As₂₁Ge₁₁Se₃₉", "family": "infrared chalcogenide glasses", "design": {"base": "Se", "second": "As", "second_percent": 21, "third": "Ge", "third_percent": 11, "fourth": "Ga", "fourth_percent": 29}, "nominal_atomic_percent": {"As": 21.0, "Ga": 29.0, "Ge": 11.0, "Se": 39.0}, "method": "One cell of this glass, which learned potentials quenched from the melt and DFT then relaxed. One cell's values scatter about the glass's. The melts were cooled under a load, which was chosen to bring six trial glasses near their measured densities. So fast a quench leaves more disorder than a real glass has, and the composition may really crystallise or unmix. VASP then calculated the cells in r²SCAN+rVV10 at one k-point, without spin. A cell counts as relaxed if no force is over 0.15 eV/Å. A learned potential proposes how the ions follow a strain or a field, and directions in which it slides are pinned. That can leave one cell's modulus a fifth too high. The moduli are Voigt's averages, an upper bound. Neighbours are counted within 0.4 Å of the sum of their covalent radii but not across four-membered rings, and their means are over the atoms. The mean bond length averages each kind of bond's median. The formation energy is from the elements' crystals and molecules, whose runs had their own cutoff and k-meshes, with no correction. The electrons' responses are plain r²SCAN's. The spectrum is of independent electrons on a finer mesh, with the empty bands raised by HSE06's shift. Tauc's line is fitted where α is 100,000 to 400,000 per cm. The index is at 1550 nm, from that spectrum alone. The index leaves out the defects' absorption, below the Tauc gap or under 0.25 eV in r²SCAN. A nearly gapless cell's index can be a fifth from the others'.", "check_against_measurements": {"summary": "Against measurements on chalcogenide films and glasses, this method's mean error, and its root-mean-square error in a change, were: density 3% low and 4% (32 cases, and 1 with no value); Young's modulus 14% low and 20% (32 cases); index 7% high and 11% (18 cases); dielectric constant κ 4% high and 24% (8 cases, and 2 with no value); Tauc gap 22% low and 29% (27 cases). Over amorphous materials of all sorts, they were 1% high and 2% for 50 bond lengths, and 1% high and 13% for 53 coordination numbers. Between like materials the Tauc gap did no better than predicting no change. There were too few cases to judge dielectric constant κ. No formation energy or thermal conductivity was compared.", "properties": {"density": {"bar": "met", "least_change_taken_as_resolved": "10%"}, "Young's modulus": {"bar": "missed, with an error in a change of 20%, against a bar of 13% and 44% for predicting no change", "least_change_taken_as_resolved": "22%"}, "refractive index": {"bar": "missed, with an error in a change of 11%, against a bar of 3.5% and 22% for predicting no change", "least_change_taken_as_resolved": "13%"}, "mean bond length": {"bar": "missed, with an error in a change of 2.7% among films, against a bar of 2% and 22% for predicting no change", "least_change_taken_as_resolved": "4%"}, "mean coordination number": {"bar": "missed, with an error in a change of 13% (15% among films), against a bar of 10% and 69% for predicting no change", "least_change_taken_as_resolved": "17%"}}, "failed": {"Tauc gap, between like materials": "an error in a change of 29%, against a bar of 9% and 24% for predicting no change"}}, "atoms_in_the_cell": {"As": 21, "Ga": 29, "Ge": 11, "Se": 39}, "density_g_per_cm3": 5.047, "youngs_modulus_gpa": 50.301, "mean_coordination": 3.3, "mean_bond_length_angstrom": 2.481, "formation_energy_ev_per_atom": -0.344, "bulk_modulus_gpa": 33.36, "shear_modulus_gpa": 20.141, "failures": [], "structure_from_the_learned_potential": {"cubic_cell_side_angstrom": 13.581, "positions_angstrom": {"As": [[10.169, 9.262, 12.48], [0.564, 1.106, 12.265], [11.947, 9.079, 2.539], [4.725, 11.295, 1.58], [3.23, 1.741, 5.198], [3.721, 13.32, 11.508], [1.119, 3.308, 11.27], [5.618, 8.549, 3.884], [1.165, 5.685, 1.336], [5.101, 3.377, 5.494], [3.774, 5.14, 4.428], [10.536, 4.514, 8.551], [7.516, 5.923, 6.35], [11.41, 13.515, 5.637], [4.146, 13.339, 3.744], [3.67, 9.198, 2.485], [12.358, 8.153, 12.281], [1.789, 3.684, 4.581], [6.472, 3.095, 3.55], [11.548, 5.833, 12.372], [3.127, 11.836, 13.349]], "Ga": [[11.242, 10.353, 8.84], [6.915, 7.582, 0.431], [7.086, 10.488, 4.062], [11.428, 11.314, 12.594], [2.302, 1.661, 7.489], [11.623, 6.643, 8.201], [8.521, 12.475, 10.994], [4.726, 8.401, 6.18], [10.163, 0.237, 7.7], [2.095, 9.862, 4.234], [13.416, 13.508, 10.116], [13.411, 12.409, 6.398], [6.329, 0.825, 8.419], [4.905, 11.633, 10.273], [12.392, 3.082, 7.91], [5.129, 1.483, 2.268], [6.944, 4.652, 13.088], [7.745, 1.297, 4.509], [1.497, 3.364, 2.211], [10.605, 3.297, 4.364], [6.455, 7.276, 9.944], [10.27, 5.46, 0.872], [3.3, 4.199, 11.865], [12.253, 7.098, 3.854], [9.887, 9.085, 1.312], [4.539, 4.708, 8.291], [4.226, 7.734, 10.618], [0.729, 8.548, 6.892], [5.668, 0.98, 12.276]], "Ge": [[1.99, 9.787, 12.224], [12.387, 2.367, 13.551], [9.751, 4.781, 6.224], [12.101, 11.599, 2.948], [6.548, 10.082, 0.41], [13.509, 4.541, 13.085], [10.154, 2.25, 12.296], [8.441, 8.236, 6.905], [1.593, 0.136, 0.914], [0.146, 8.844, 0.774], [3.287, 5.802, 0.116]], "Se": [[9.895, 8.287, 9.017], [3.232, 9.846, 9.929], [3.029, 5.757, 9.919], [9.263, 11.789, 8.735], [5.575, 3.403, 11.589], [7.902, 6.632, 11.942], [1.424, 13.067, 8.216], [11.545, 1.306, 9.447], [3.508, 6.227, 6.606], [1.109, 3.651, 7.966], [4.311, 2.266, 8.805], [8.323, 10.937, 1.866], [5.534, 12.243, 8.05], [2.796, 9.923, 6.59], [6.322, 12.805, 4.747], [0.212, 7.322, 8.811], [7.511, 1.019, 10.555], [12.444, 2.112, 5.625], [0.944, 7.575, 4.655], [12.843, 11.152, 10.531], [5.492, 5.684, 1.273], [9.741, 1.398, 3.218], [6.678, 0.46, 0.736], [8.731, 7.049, 2.022], [3.259, 2.258, 0.88], [0.798, 11.929, 4.106], [8.772, 3.494, 0.615], [3.774, 8.093, 12.951], [9.907, 13.2, 12.813], [13.235, 11.499, 0.618], [8.196, 1.674, 7.009], [9.048, 9.963, 5.364], [13.156, 1.775, 2.157], [6.953, 5.18, 8.605], [6.387, 8.973, 7.97], [11.784, 4.908, 2.812], [12.429, 10.193, 6.725], [6.919, 10.656, 11.549], [10.9, 6.945, 5.824]]}}, "structure_relaxed_by_dft": {"cubic_cell_side_angstrom": 13.497, "positions_angstrom": {"As": [[10.12, 9.186, 12.456], [0.602, 1.007, 12.219], [11.9, 9.002, 2.607], [4.695, 11.254, 1.524], [3.489, 1.661, 5.285], [3.702, 13.229, 11.36], [1.134, 3.206, 11.187], [5.659, 8.563, 3.95], [1.106, 5.646, 1.337], [5.567, 3.724, 5.462], [3.965, 5.227, 4.402], [10.329, 4.47, 8.448], [7.211, 5.667, 6.135], [11.29, 13.399, 5.627], [3.959, 13.346, 3.68], [3.701, 9.14, 2.52], [12.29, 8.084, 12.249], [2.141, 3.558, 4.539], [6.596, 3.136, 3.373], [11.424, 5.782, 12.28], [3.082, 11.763, 13.205]], "Ga": [[11.192, 10.277, 8.83], [6.902, 7.572, 0.383], [7.098, 10.546, 4.065], [11.34, 11.272, 12.579], [2.156, 1.592, 7.324], [11.448, 6.614, 8.131], [8.458, 12.408, 10.934], [4.765, 8.363, 6.268], [10.035, 0.238, 7.678], [2.081, 9.814, 4.223], [13.316, 13.404, 10.081], [13.303, 12.307, 6.408], [6.222, 0.855, 8.317], [4.89, 11.546, 10.125], [12.229, 3.063, 7.85], [5.055, 1.55, 2.236], [6.905, 4.63, 12.988], [7.7, 1.238, 4.394], [1.577, 3.317, 2.199], [10.518, 3.207, 4.304], [6.362, 7.189, 9.728], [10.179, 5.426, 0.878], [3.265, 4.134, 11.916], [12.196, 6.973, 3.835], [9.838, 9.059, 1.369], [4.431, 4.63, 8.333], [4.176, 7.657, 10.51], [0.718, 8.451, 6.867], [5.632, 0.98, 12.163]], "Ge": [[1.938, 9.692, 12.168], [12.343, 2.291, 13.495], [9.513, 4.648, 6.11], [11.958, 11.52, 3.069], [6.513, 10.033, 0.366], [13.403, 4.478, 12.985], [10.118, 2.268, 12.209], [8.52, 8.345, 6.672], [1.638, 0.048, 0.979], [0.172, 8.8, 0.847], [3.277, 5.805, 0.169]], "Se": [[9.863, 8.291, 9.009], [3.134, 9.806, 9.898], [2.912, 5.684, 9.933], [9.193, 11.711, 8.708], [5.532, 3.398, 11.487], [7.811, 6.606, 11.784], [1.394, 12.936, 8.215], [11.435, 1.311, 9.44], [3.505, 6.2, 6.618], [1.025, 3.61, 7.915], [4.17, 2.217, 8.747], [8.257, 10.921, 1.835], [5.52, 12.159, 7.918], [2.775, 9.842, 6.583], [6.168, 12.8, 4.686], [0.158, 7.188, 8.753], [7.456, 1.03, 10.438], [12.369, 2.075, 5.587], [0.968, 7.493, 4.632], [12.768, 11.071, 10.538], [5.506, 5.676, 1.287], [9.738, 1.27, 3.148], [6.609, 0.449, 0.722], [8.675, 7.005, 2.038], [3.258, 2.254, 0.732], [0.798, 11.903, 4.134], [8.699, 3.458, 0.619], [3.795, 8.046, 12.872], [9.818, 13.162, 12.768], [13.122, 11.449, 0.719], [8.106, 1.682, 6.912], [9.061, 10.446, 5.385], [13.122, 1.766, 2.205], [6.86, 5.067, 8.499], [6.401, 8.978, 8.005], [11.713, 4.808, 2.758], [12.33, 10.094, 6.684], [6.891, 10.543, 11.422], [10.768, 6.8, 5.734]]}}, "run_times": ["melt and quench on a learned NEP in LAMMPS, and an anneal on PET-MAD-S 1.6, 6 runs (100 atoms): 1,406 to 1,569 s each on 4 vCPUs (AMD EPYC).", "r²SCAN+rVV10 relaxation in VASP, 6 runs (100 atoms): 312 to 885 s each on 16 vCPUs (AMD EPYC, Intel Xeon).", "r²SCAN response to a field in VASP, 4 runs (100 atoms): 1,183 to 2,768 s each on 16 vCPUs (AMD EPYC).", "r²SCAN+rVV10 force constants in VASP, 4 runs (100 atoms): 508 to 693 s each on 16 vCPUs (AMD EPYC).", "r²SCAN+rVV10 elastic constants in VASP, 6 runs (100 atoms): 661 to 2,045 s each on 16 vCPUs (AMD EPYC, Intel Xeon).", "HSE06 levels in VASP, 4 runs (100 atoms): 117 to 323 s each on 16 vCPUs (AMD EPYC, Intel Xeon).", "r²SCAN optical spectrum in VASP, 4 runs (100 atoms): 354 to 814 s each on 16 vCPUs (AMD EPYC, Intel Xeon)."]}